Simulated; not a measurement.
{"formula": "Ba2NdCu2NbO8", "space_group": "P4/mmm", "property": "electric field gradients and quadrupole couplings", "method": {"name": "r²SCAN+U (U = 3 eV on Cu)", "program": "our DFT code", "known_error": "In our tests on 74 crystals, none a known magnet or with a U, 83 quadrupole couplings lay typically 10% from the measured ones, but small ones can be far off, and in four salts with nearly degenerate d orbitals Fe's Mössbauer splittings were mostly 1.6 to 3 times too large."}, "notes": ["The gradients are for atoms at rest. Vzz is the tensor's principal value of largest size. A coupling is the size of eQVzz/h, for the isotope's tabulated quadrupole moment Q (Stone, IAEA, INDC(NDS)-0833, 2021). A site's number counts its element's sites in the structure's order.", "The gradients are those of the magnetic state, whose order, uneven filling of the orbitals or slight distortion can give a site a gradient or an asymmetry that the structure's symmetry forbids. Where it makes a site's atoms differ, the largest is given. An NQR line leaves out the hyperfine field of that order, which would split it.", "Any hyperfine field from the 4f moments of Nd is left out.", "The remaining notes are on the crystal's structure and ground state.", "Nd is calculated as trivalent, with its 4f electrons held in the core, so their moment and levels are left out. Its PAW file is pslibrary's, regenerated with an added f projector that was set by agreement with VASP.", "In our tests on ten oxides and oxychlorides of divalent Cu, the gap in r²SCAN with a U missed measured ones by 0.4 eV on average, and was from 1.0 too narrow to 0.4 too wide.", "r²SCAN+U can choose the wrong magnetic order, or give one to a crystal that really has none."], "caution": "The crystal's structure or ground state is in some doubt; see the notes after the results.", "values": {"sites": {"Ba": {"Vzz_1e21_V_per_m2": 3.44, "asymmetry": 0.0, "isotope": "137Ba", "quadrupole_coupling_size_MHz": 19.7, "highest_NQR_line_MHz": 9.83}, "Nd": {"Vzz_1e21_V_per_m2": null}, "Cu": {"Vzz_1e21_V_per_m2": -12.8, "asymmetry": 0.0, "Vzz_axis": "along c", "isotope": "63Cu", "quadrupole_coupling_size_MHz": 67.8, "highest_NQR_line_MHz": 33.9}, "Nb": {"Vzz_1e21_V_per_m2": -7.53, "asymmetry": 0.0, "isotope": "93Nb", "quadrupole_coupling_size_MHz": 58.3, "highest_NQR_line_MHz": 9.71}, "O1": {"Vzz_1e21_V_per_m2": -1.32, "asymmetry": 0.22, "isotope": "17O", "quadrupole_coupling_size_MHz": 0.815, "highest_NQR_line_MHz": 0.242}, "O2": {"Vzz_1e21_V_per_m2": -0.025, "asymmetry": 0.0, "isotope": "17O", "quadrupole_coupling_size_MHz": 0.015, "highest_NQR_line_MHz": 0.005}, "O3": {"Vzz_1e21_V_per_m2": 10.5, "asymmetry": 0.22, "isotope": "17O", "quadrupole_coupling_size_MHz": 6.5, "highest_NQR_line_MHz": 1.93}}}, "structure": {"cell": {"a": 3.968, "c": 11.973}, "sites": [["Ba", "2g", 0, 0, 0.3047], ["Nd", "1a", 0, 0, 0], ["Cu", "2h", 0.5, 0.5, 0.1426], ["Nb", "1d", 0.5, 0.5, 0.5], ["O", "2e", 0, 0.5, 0.5], ["O", "2h", 0.5, 0.5, 0.3363], ["O", "4i", 0, 0.5, 0.1265]], "relaxed_in": "r²SCAN+U (U = 3 eV on Cu)", "starting_structure": "a calculated one from the Materials Project"}, "ground_state": {"method": "r²SCAN+U", "program": "our DFT code", "energy_above_hull_meV_per_atom": 0, "magnetic_order_without_4f_moments": "antiferromagnetic"}, "notes_on_the_results": {"notes": ["In 10²¹ V/m², Vzz comes out as −5.04 (asymmetry 0.00) at Nd. That isn't given as a value, since the 4f electrons are frozen as a round shell, which leaves out their own gradient.", "By Löwdin's projections, Cu's d orbitals hold 9.33 electrons, and dxy + dx²−y² − (dxz + dyz)/2 − dz² is −0.56, with z along the axis of Vzz. These counts move charge from anions to cations, so they compare only between sites with like neighbours, and to about 0.03 electron. A positive imbalance makes Vzz more positive, but uneven p orbitals, which aren't counted, often outweigh it.", "The remaining notes are on the crystal's structure and ground state.", "The electrons with a U may settle in several states, and this is the lowest that a search found in this cell."]}, "run_times": {"this_property": ["Our DFT code, r²SCAN+U single point with electric field gradients (28 atoms, 100 k-points, spin-polarised): 29 s on 16 vCPUs (AMD EPYC).", "Our DFT code, r²SCAN+U single point (28 atoms, 100 k-points, spin-polarised): 43 s on 16 vCPUs (AMD EPYC).", "Together these used 19 vCPU-minutes."]}}